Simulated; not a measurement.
{"material": "amorphous P₀.₆Mg₀.₄O₁.₉ on 4H-SiC", "family": "amorphous insulators on GaN and silicon carbide", "design": {"channel": "4H-SiC", "host": "P", "guest": "Mg", "share": 0.4, "nitrogen": 0}, "what": "one periodic stack of amorphous P₀.₆Mg₀.₄O₁.₉ and 4H-SiC(0001), with two interfaces", "formula": "Mg15C120H24O82P22Si120", "method": "Quenched from the melt with the learned potential PET-MAD, and partly relaxed in r²SCAN with the channel's inner planes held. The barriers use this stack's line-up, HSE06 edges for the channel, and dielectric-dependent PBE0 edges for the vibrating glass. The channel is two mirrored halves, whose backs are capped with hydrogen and face each other across a gap.", "check_against_measurements": {"summary": "Barriers for holes were compared with 18 photoemission values from three groups, mostly of simple oxides on GaN. A change of insulator within one group's values was 0.63 eV off, against 1.03 eV for predicting no change, but among the metal oxides alone it was hardly better than predicting no change. Barriers for electrons failed the same check (1.6 eV off, no better than no change), and oxynitrides, the interface's own dipole and the other properties are unchecked.", "properties": {"barrier for holes": {"bar": "missed, with an error in a change of 0.63 eV, where 0.5 was allowed and predicting no change gives 1.03", "least_change_taken_as_resolved": "0.65 eV"}}, "failed": {"barrier for electrons": "an error in a change of 1.63 eV, against a bar of 0.50 and 1.60 for predicting no change"}}, "known_limit": "Against 12 measured cases on GaN and SiC, ten of this method's conduction edges were within about 0.8 eV, as often high as low. MgO's was about 3 eV too low, and that of an oxide of Al and Ti 1.5 eV too high. So a change in the barrier for electrons between insulators was no better than predicting none.", "caveats": ["By our own rule, a cell is partly crystallised if its cations' strongest Bragg peak is over half a perfect crystal's. Glassy ones have 0.15 to 0.4 of it, and some lie between.", "The hybrid's gaps of these glasses can miss those of real films by about 2 eV either way. Silica's is 9.9 eV against a measured 8.9 (Afanas'ev and Stesmans, 2000), and MgO's barriers on GaN are 2.3 eV for holes and 0.1 for electrons, against a measured 1.2 and 2.8 (Supardan and colleagues, 2019)."], "quench_ps": 13.8, "partly_crystallised": false, "strongest_bragg_peak_of_the_cations": 0.22, "barriers_ev": {"electrons": 2.179, "holes": 3.86}, "r2scan_gap_at_one_k_point_ev": 1.414, "largest_force_left_ev_angstrom": 0.062, "structure_from_learned_potential": {"lattice_angstrom": [[9.228, 5.328, 0.0], [-9.228, 5.328, 0.0], [0.0, 0.0, 47.493]], "sites_fractional": [["Si", 0.9963, 0.499, 0.5757], ["Si", 0.1618, 0.8354, 0.5767], ["Si", 0.9975, 0.0004, 0.5758], ["Si", 0.1628, 0.335, 0.5761], ["Si", 0.3293, 0.6651, 0.5791], ["Si", 0.3285, 0.1713, 0.5777], ["Si", 0.4973, 0.4971, 0.5766], ["Si", 0.6592, 0.8303, 0.5787], ["Si", 0.4933, 0.0018, 0.5788], ["Si", 0.6595, 0.3349, 0.5796], ["Si", 0.831, 0.6692, 0.5765], ["Si", 0.8333, 0.171, 0.5766], ["C", 0.1633, 0.6684, 0.5648], ["C", 0.3284, 0.0007, 0.5645], ["C", 0.1599, 0.1672, 0.5635], ["C", 0.33, 0.4997, 0.5637], ["C", 0.4955, 0.8351, 0.565], ["C", 0.4969, 0.3325, 0.5628], ["C", 0.6651, 0.668, 0.5639], ["C", 0.8292, 0.0002, 0.5652], ["C", 0.6637, 0.1672, 0.5655], ["C", 0.8303, 0.5016, 0.5647], ["C", 0.9971, 0.8344, 0.5628], ["C", 0.9971, 0.3344, 0.5622], ["Si", 0.1666, 0.6673, 0.5244], ["Si", 0.3329, 0.0001, 0.5245], ["Si", 0.1659, 0.1672, 0.5239], ["Si", 0.3328, 0.4998, 0.5242], ["Si", 0.4991, 0.8338, 0.5249], ["Si", 0.4996, 0.3331, 0.5241], ["Si", 0.6663, 0.6668, 0.5242], ["Si", 0.8323, 1.0, 0.5244], ["Si", 0.6656, 0.1665, 0.5248], ["Si", 0.8321, 0.5001, 0.5244], ["Si", 0.9997, 0.8334, 0.5234], ["Si", 0.9996, 0.3334, 0.5233], ["C", 0.1667, 0.5, 0.5109], ["C", 0.3333, 0.8333, 0.5109], ["C", 0.1667, 1.0, 0.5109], ["C", 0.3333, 0.3333, 0.5109], ["C", 0.5, 0.6667, 0.5109], ["C", 0.5, 0.1667, 0.5109], ["C", 0.6667, 0.5, 0.5109], ["C", 0.8333, 0.8333, 0.5109], ["C", 0.6667, 1.0, 0.5109], ["C", 0.8333, 0.3333, 0.5109], ["C", 0.0, 0.6667, 0.5109], ["C", 0.0, 0.1667, 0.5109], ["Si", 0.1667, 0.5, 0.471], ["Si", 0.3333, 0.8333, 0.471], ["Si", 0.1667, 1.0, 0.471], ["Si", 0.3333, 0.3333, 0.471], ["Si", 0.5, 0.6667, 0.471], ["Si", 0.5, 0.1667, 0.471], ["Si", 0.6667, 0.5, 0.471], ["Si", 0.8333, 0.8333, 0.471], ["Si", 0.6667, 1.0, 0.471], ["Si", 0.8333, 0.3333, 0.471], ["Si", 0.0, 0.6667, 0.471], ["Si", 0.0, 0.1667, 0.471], ["C", 0.1667, 0.6667, 0.4577], ["C", 0.3333, 0.0, 0.4577], ["C", 0.1667, 0.1667, 0.4577], ["C", 0.3333, 0.5, 0.4577], ["C", 0.5, 0.8333, 0.4577], ["C", 0.5, 0.3333, 0.4577], ["C", 0.6667, 0.6667, 0.4577], ["C", 0.8333, 0.0, 0.4577], ["C", 0.6667, 0.1667, 0.4577], ["C", 0.8333, 0.5, 0.4577], ["C", 0.0, 0.8333, 0.4577], ["C", 0.0, 0.3333, 0.4577], ["Si", 0.1667, 0.6667, 0.418], ["Si", 0.3333, 0.0, 0.418], ["Si", 0.1667, 0.1667, 0.418], ["Si", 0.3333, 0.5, 0.418], ["Si", 0.5, 0.8333, 0.418], ["Si", 0.5, 0.3333, 0.418], ["Si", 0.6667, 0.6667, 0.418], ["Si", 0.8333, 0.0, 0.418], ["Si", 0.6667, 0.1667, 0.418], ["Si", 0.8333, 0.5, 0.418], ["Si", 0.0, 0.8333, 0.418], ["Si", 0.0, 0.3333, 0.418], ["C", 1.0, 0.5, 0.4048], ["C", 0.1667, 0.8333, 0.4048], ["C", 0.0, 0.0, 0.4048], ["C", 0.1667, 0.3333, 0.4048], ["C", 0.3333, 0.6667, 0.4048], ["C", 0.3333, 0.1667, 0.4048], ["C", 0.5, 0.5, 0.4048], ["C", 0.6667, 0.8333, 0.4048], ["C", 0.5, 1.0, 0.4048], ["C", 0.6667, 0.3333, 0.4048], ["C", 0.8333, 0.6667, 0.4048], ["C", 0.8333, 0.1667, 0.4048], ["Si", 1.0, 0.5, 0.365], ["Si", 0.1667, 0.8333, 0.365], ["Si", 0.0, 0.0, 0.365], ["Si", 0.1667, 0.3333, 0.365], ["Si", 0.3333, 0.6667, 0.365], ["Si", 0.3333, 0.1667, 0.365], ["Si", 0.5, 0.5, 0.365], ["Si", 0.6667, 0.8333, 0.365], ["Si", 0.5, 1.0, 0.365], ["Si", 0.6667, 0.3333, 0.365], ["Si", 0.8333, 0.6667, 0.365], ["Si", 0.8333, 0.1667, 0.365], ["C", 0.1667, 0.6667, 0.3517], ["C", 0.3333, 0.0, 0.3517], ["C", 0.1667, 0.1667, 0.3517], ["C", 0.3333, 0.5, 0.3517], ["C", 0.5, 0.8333, 0.3517], ["C", 0.5, 0.3333, 0.3517], ["C", 0.6667, 0.6667, 0.3517], ["C", 0.8333, 0.0, 0.3517], ["C", 0.6667, 0.1667, 0.3517], ["C", 0.8333, 0.5, 0.3517], ["C", 0.0, 0.8333, 0.3517], ["C", 0.0, 0.3333, 0.3517], ["H", 0.1667, 0.6667, 0.3291], ["H", 0.3333, 0.0, 0.3291], ["H", 0.1667, 0.1667, 0.3291], ["H", 0.3333, 0.5, 0.3291], ["H", 0.5, 0.8333, 0.3291], ["H", 0.5, 0.3333, 0.3291], ["H", 0.6667, 0.6667, 0.3291], ["H", 0.8333, 0.0, 0.3291], ["H", 0.6667, 0.1667, 0.3291], ["H", 0.8333, 0.5, 0.3291], ["H", 0.0, 0.8333, 0.3291], ["H", 0.0, 0.3333, 0.3291], ["Si", 0.9993, 0.5024, 0.0014], ["Si", 0.1718, 0.8375, 0.0014], ["Si", 0.0052, 0.0075, 0.9998], ["Si", 0.1668, 0.3331, 0.9999], ["Si", 0.3343, 0.6674, 0.9986], ["Si", 0.3397, 0.1664, 0.0025], ["Si", 0.4999, 0.5013, 0.9981], ["Si", 0.6684, 0.8372, 0.9977], ["Si", 0.5005, 0.9998, 0.0022], ["Si", 0.672, 0.3394, 0.0011], ["Si", 0.8333, 0.6666, 0.0015], ["Si", 0.8316, 0.1692, 0.9996], ["C", 0.1674, 0.6687, 0.0128], ["C", 0.3351, 0.9999, 0.0156], ["C", 0.1716, 0.1692, 0.0133], ["C", 0.3326, 0.4994, 0.0126], ["C", 0.5025, 0.8343, 0.0131], ["C", 0.5035, 0.3365, 0.0128], ["C", 0.6676, 0.6697, 0.0123], ["C", 0.8359, 0.0022, 0.0123], ["C", 0.6656, 0.1696, 0.0135], ["C", 0.8351, 0.5027, 0.0152], ["C", 0.0022, 0.8371, 0.0119], ["C", 0.0012, 0.3356, 0.0129], ["Si", 0.1671, 0.6669, 0.0529], ["Si", 0.3337, 0.9997, 0.0543], ["Si", 0.1674, 0.1674, 0.0533], ["Si", 0.3332, 0.4999, 0.0524], ["Si", 0.5008, 0.8331, 0.0528], ["Si", 0.5008, 0.3344, 0.053], ["Si", 0.6663, 0.6674, 0.0524], ["Si", 0.8334, 0.9998, 0.0525], ["Si", 0.6664, 0.1672, 0.0533], ["Si", 0.8333, 0.5001, 0.054], ["Si", 0.0001, 0.8342, 0.0529], ["Si", 0.0005, 0.3339, 0.0529], ["C", 0.1667, 0.5, 0.0662], ["C", 0.3333, 0.8333, 0.0662], ["C", 0.1667, 1.0, 0.0662], ["C", 0.3333, 0.3333, 0.0662], ["C", 0.5, 0.6667, 0.0662], ["C", 0.5, 0.1667, 0.0662], ["C", 0.6667, 0.5, 0.0662], ["C", 0.8333, 0.8333, 0.0662], ["C", 0.6667, 1.0, 0.0662], ["C", 0.8333, 0.3333, 0.0662], ["C", 0.0, 0.6667, 0.0662], ["C", 0.0, 0.1667, 0.0662], ["Si", 0.1667, 0.5, 0.106], ["Si", 0.3333, 0.8333, 0.106], ["Si", 0.1667, 1.0, 0.106], ["Si", 0.3333, 0.3333, 0.106], ["Si", 0.5, 0.6667, 0.106], ["Si", 0.5, 0.1667, 0.106], ["Si", 0.6667, 0.5, 0.106], ["Si", 0.8333, 0.8333, 0.106], ["Si", 0.6667, 1.0, 0.106], ["Si", 0.8333, 0.3333, 0.106], ["Si", 0.0, 0.6667, 0.106], ["Si", 0.0, 0.1667, 0.106], ["C", 0.1667, 0.6667, 0.1193], ["C", 0.3333, 0.0, 0.1193], ["C", 0.1667, 0.1667, 0.1193], ["C", 0.3333, 0.5, 0.1193], ["C", 0.5, 0.8333, 0.1193], ["C", 0.5, 0.3333, 0.1193], ["C", 0.6667, 0.6667, 0.1193], ["C", 0.8333, 0.0, 0.1193], ["C", 0.6667, 0.1667, 0.1193], ["C", 0.8333, 0.5, 0.1193], ["C", 0.0, 0.8333, 0.1193], ["C", 0.0, 0.3333, 0.1193], ["Si", 0.1667, 0.6667, 0.1591], ["Si", 0.3333, 0.0, 0.1591], ["Si", 0.1667, 0.1667, 0.1591], ["Si", 0.3333, 0.5, 0.1591], ["Si", 0.5, 0.8333, 0.1591], ["Si", 0.5, 0.3333, 0.1591], ["Si", 0.6667, 0.6667, 0.1591], ["Si", 0.8333, 0.0, 0.1591], ["Si", 0.6667, 0.1667, 0.1591], ["Si", 0.8333, 0.5, 0.1591], ["Si", 0.0, 0.8333, 0.1591], ["Si", 0.0, 0.3333, 0.1591], ["C", 1.0, 0.5, 0.1722], ["C", 0.1667, 0.8333, 0.1722], ["C", 0.0, 0.0, 0.1722], ["C", 0.1667, 0.3333, 0.1722], ["C", 0.3333, 0.6667, 0.1722], ["C", 0.3333, 0.1667, 0.1722], ["C", 0.5, 0.5, 0.1722], ["C", 0.6667, 0.8333, 0.1722], ["C", 0.5, 1.0, 0.1722], ["C", 0.6667, 0.3333, 0.1722], ["C", 0.8333, 0.6667, 0.1722], ["C", 0.8333, 0.1667, 0.1722], ["Si", 1.0, 0.5, 0.2121], ["Si", 0.1667, 0.8333, 0.2121], ["Si", 0.0, 0.0, 0.2121], ["Si", 0.1667, 0.3333, 0.2121], ["Si", 0.3333, 0.6667, 0.2121], ["Si", 0.3333, 0.1667, 0.2121], ["Si", 0.5, 0.5, 0.2121], ["Si", 0.6667, 0.8333, 0.2121], ["Si", 0.5, 1.0, 0.2121], ["Si", 0.6667, 0.3333, 0.2121], ["Si", 0.8333, 0.6667, 0.2121], ["Si", 0.8333, 0.1667, 0.2121], ["C", 0.1667, 0.6667, 0.2253], ["C", 0.3333, 0.0, 0.2253], ["C", 0.1667, 0.1667, 0.2253], ["C", 0.3333, 0.5, 0.2253], ["C", 0.5, 0.8333, 0.2253], ["C", 0.5, 0.3333, 0.2253], ["C", 0.6667, 0.6667, 0.2253], ["C", 0.8333, 0.0, 0.2253], ["C", 0.6667, 0.1667, 0.2253], ["C", 0.8333, 0.5, 0.2253], ["C", 0.0, 0.8333, 0.2253], ["C", 0.0, 0.3333, 0.2253], ["H", 0.1667, 0.6667, 0.2479], ["H", 0.3333, 0.0, 0.2479], ["H", 0.1667, 0.1667, 0.2479], ["H", 0.3333, 0.5, 0.2479], ["H", 0.5, 0.8333, 0.2479], ["H", 0.5, 0.3333, 0.2479], ["H", 0.6667, 0.6667, 0.2479], ["H", 0.8333, 0.0, 0.2479], ["H", 0.6667, 0.1667, 0.2479], ["H", 0.8333, 0.5, 0.2479], ["H", 0.0, 0.8333, 0.2479], ["H", 0.0, 0.3333, 0.2479], ["O", 0.6598, 0.0086, 0.8057], ["Mg", 0.4762, 0.3258, 0.6316], ["O", 0.3594, 0.9024, 0.66], ["Mg", 0.4868, 0.6562, 0.9458], ["O", 0.836, 0.9493, 0.6655], ["O", 0.8417, 0.1879, 0.7568], ["O", 0.0834, 0.7288, 0.825], ["O", 0.4983, 0.1316, 0.8013], ["O", 0.0035, 0.3548, 0.6548], ["O", 0.414, 0.3748, 0.8872], ["O", 0.3235, 0.6546, 0.6123], ["O", 0.1048, 0.6642, 0.8756], ["O", 0.7501, 0.8612, 0.778], ["O", 0.3524, 0.1413, 0.9678], ["P", 0.8036, 0.2447, 0.7298], ["O", 0.404, 0.5542, 0.8523], ["O", 0.5994, 0.1243, 0.8608], ["P", 0.1892, 0.1761, 0.7083], ["O", 0.6509, 0.8197, 0.6124], ["Mg", 0.4087, 0.2192, 0.9112], ["O", 0.6625, 0.8408, 0.9631], ["O", 0.4596, 0.8581, 0.7053], ["O", 0.4232, 0.6053, 0.9061], ["O", 0.3305, 0.8404, 0.8465], ["O", 0.8397, 0.5955, 0.8501], ["P", 0.3418, 1.0, 0.9542], ["P", 0.8657, 0.9136, 0.8571], ["O", 0.4327, 0.268, 0.7669], ["O", 0.9719, 0.8661, 0.8418], ["P", 0.7677, 0.5829, 0.7021], ["O", 0.864, 0.1967, 0.6121], ["O", 0.816, 0.1691, 0.9668], ["Mg", 0.4586, 0.6192, 0.6328], ["O", 0.5007, 0.5035, 0.9647], ["O", 0.931, 0.3478, 0.7135], ["O", 0.5015, 0.4986, 0.6101], ["P", 0.923, 0.7066, 0.8281], ["O", 0.7984, 0.841, 0.8835], ["O", 0.6068, 0.2568, 0.9049], ["Mg", 0.5044, 0.0042, 0.8303], ["O", 0.8631, 0.6929, 0.7997], ["O", 0.1153, 0.2218, 0.7296], ["O", 0.6298, 0.0726, 0.6562], ["O", 0.2217, 0.1908, 0.9268], ["O", 0.4654, 0.0954, 0.712], ["O", 0.3143, 0.1809, 0.6103], ["P", 0.1498, 0.9509, 0.7505], ["Mg", 0.5188, 0.28, 0.7292], ["Mg", 0.9287, 0.1905, 0.8881], ["O", 0.5277, 0.9751, 0.7516], ["O", 0.1319, 0.8365, 0.6128], ["Mg", 0.0288, 0.4952, 0.6847], ["O", 0.432, 0.4491, 0.6621], ["O", 0.454, 0.1644, 0.6545], ["O", 0.7669, 0.6199, 0.7325], ["O", 0.9939, 0.4721, 0.6105], ["O", 0.3367, 0.6689, 0.9653], ["O", 0.187, 0.575, 0.8348], ["P", 0.236, 0.4684, 0.8443], ["O", 0.7021, 0.2941, 0.7428], ["P", 0.6807, 0.194, 0.8874], ["O", 0.4763, 0.9966, 0.9668], ["P", 0.5312, 0.0073, 0.7208], ["P", 0.0001, 0.3404, 0.6239], ["O", 0.147, 0.3041, 0.9648], ["P", 0.9962, 0.8401, 0.6234], ["O", 0.9252, 0.0902, 0.8018], ["O", 0.2012, 0.8682, 0.9664], ["O", 0.1817, 0.346, 0.8249], ["O", 0.9463, 0.8962, 0.7084], ["O", 0.7015, 0.3731, 0.9659], ["O", 0.3616, 0.3043, 0.7089], ["P", 0.1818, 0.7147, 0.8482], ["Mg", 0.6812, 0.9356, 0.6447], ["O", 0.0289, 0.0327, 0.9646], ["P", 0.0975, 0.171, 0.9442], ["Mg", 0.7556, 0.0245, 0.9394], ["P", 0.3749, 0.1478, 0.788], ["O", 0.9945, 0.9746, 0.6116], ["O", 0.7155, 0.0865, 0.9033], ["Mg", 0.9718, 0.1133, 0.7573], ["O", 0.1442, 0.141, 0.6792], ["O", 0.0764, 0.7928, 0.7458], ["Mg", 0.1013, 0.1362, 0.8217], ["O", 0.7022, 0.0988, 0.7121], ["O", 0.8429, 0.3175, 0.8799], ["O", 0.2825, 0.9962, 0.7714], ["O", 0.7586, 0.6947, 0.6807], ["O", 0.9719, 0.1476, 0.9253], ["O", 0.9696, 0.0797, 0.8587], ["O", 0.4645, 0.5763, 0.7104], ["P", 0.7707, 0.9586, 0.8023], ["O", 0.0433, 0.9838, 0.7664], ["O", 0.4754, 0.0051, 0.6136], ["P", 0.889, 0.8615, 0.6795], ["P", 0.4576, 0.4597, 0.6933], ["O", 0.7504, 0.8784, 0.8327], ["Mg", 0.6487, 0.1355, 0.7757], ["P", 0.3763, 0.4898, 0.8847], ["O", 0.8606, 0.7006, 0.6124], ["P", 0.3795, 0.7848, 0.6762], ["O", 0.1974, 0.419, 0.8769], ["O", 0.8493, 0.5227, 0.9227], ["O", 0.6069, 0.4444, 0.6975], ["P", 0.8396, 0.5094, 0.9535], ["O", 0.3452, 0.0132, 0.9233], ["O", 0.2163, 0.0563, 0.7249], ["Mg", 0.8698, 0.7667, 0.7603], ["O", 0.1338, 0.3352, 0.6113], ["O", 0.2349, 0.6571, 0.6822], ["O", 0.4936, 0.763, 0.6617], ["O", 0.2782, 0.1484, 0.8112], ["Mg", 0.8934, 0.5228, 0.8833], ["O", 0.8799, 0.5517, 0.6915], ["O", 0.6514, 0.3396, 0.6126], ["P", 0.4883, 0.0524, 0.6457], ["O", 0.9967, 0.8426, 0.6561], ["O", 0.8404, 0.6454, 0.9666], ["O", 0.974, 0.5066, 0.9665]]}, "structure_after_r2scan": {"lattice_angstrom": [[9.228, 5.328, 0.0], [-9.228, 5.328, 0.0], [0.0, 0.0, 47.493]], "sites_fractional": [["Si", 0.997, 0.4971, 0.5756], ["Si", 0.1635, 0.8335, 0.576], ["Si", 0.9984, 0.9985, 0.5757], ["Si", 0.1639, 0.3335, 0.5757], ["Si", 0.3308, 0.6637, 0.5788], ["Si", 0.3297, 0.1691, 0.5775], ["Si", 0.4978, 0.4946, 0.5763], ["Si", 0.6604, 0.8287, 0.5783], ["Si", 0.4947, 0.9997, 0.5785], ["Si", 0.6609, 0.333, 0.5791], ["Si", 0.8318, 0.6671, 0.576], ["Si", 0.8339, 0.1691, 0.5763], ["C", 0.1641, 0.6664, 0.5648], ["C", 0.3301, 0.9993, 0.5644], ["C", 0.1611, 0.1656, 0.5635], ["C", 0.3311, 0.4983, 0.5636], ["C", 0.4967, 0.8338, 0.5648], ["C", 0.4978, 0.3308, 0.5626], ["C", 0.6655, 0.666, 0.5639], ["C", 0.8304, 0.9987, 0.5652], ["C", 0.6645, 0.1654, 0.5654], ["C", 0.8314, 0.5, 0.5646], ["C", 0.9981, 0.8329, 0.5626], ["C", 0.9978, 0.3329, 0.5621], ["Si", 0.1667, 0.6669, 0.5244], ["Si", 0.3332, 0.9999, 0.5244], ["Si", 0.1659, 0.1668, 0.5239], ["Si", 0.3329, 0.4995, 0.5242], ["Si", 0.4993, 0.8335, 0.5249], ["Si", 0.4997, 0.3327, 0.5241], ["Si", 0.6664, 0.6663, 0.5242], ["Si", 0.8325, 0.9997, 0.5244], ["Si", 0.6657, 0.1661, 0.5248], ["Si", 0.8323, 0.4998, 0.5244], ["Si", 0.9997, 0.8332, 0.5233], ["Si", 0.9996, 0.3331, 0.5232], ["C", 0.1667, 0.5, 0.5109], ["C", 0.3333, 0.8333, 0.5109], ["C", 0.1667, 1.0, 0.5109], ["C", 0.3333, 0.3333, 0.5109], ["C", 0.5, 0.6667, 0.5109], ["C", 0.5, 0.1667, 0.5109], ["C", 0.6667, 0.5, 0.5109], ["C", 0.8333, 0.8333, 0.5109], ["C", 0.6667, 1.0, 0.5109], ["C", 0.8333, 0.3333, 0.5109], ["C", 0.0, 0.6667, 0.5109], ["C", 0.0, 0.1667, 0.5109], ["Si", 0.1667, 0.5, 0.471], ["Si", 0.3333, 0.8333, 0.471], ["Si", 0.1667, 1.0, 0.471], ["Si", 0.3333, 0.3333, 0.471], ["Si", 0.5, 0.6667, 0.471], ["Si", 0.5, 0.1667, 0.471], ["Si", 0.6667, 0.5, 0.471], ["Si", 0.8333, 0.8333, 0.471], ["Si", 0.6667, 1.0, 0.471], ["Si", 0.8333, 0.3333, 0.471], ["Si", 0.0, 0.6667, 0.471], ["Si", 0.0, 0.1667, 0.471], ["C", 0.1667, 0.6667, 0.4577], ["C", 0.3333, 0.0, 0.4577], ["C", 0.1667, 0.1667, 0.4577], ["C", 0.3333, 0.5, 0.4577], ["C", 0.5, 0.8333, 0.4577], ["C", 0.5, 0.3333, 0.4577], ["C", 0.6667, 0.6667, 0.4577], ["C", 0.8333, 0.0, 0.4577], ["C", 0.6667, 0.1667, 0.4577], ["C", 0.8333, 0.5, 0.4577], ["C", 0.0, 0.8333, 0.4577], ["C", 0.0, 0.3333, 0.4577], ["Si", 0.1667, 0.6667, 0.418], ["Si", 0.3333, 0.0, 0.418], ["Si", 0.1667, 0.1667, 0.418], ["Si", 0.3333, 0.5, 0.418], ["Si", 0.5, 0.8333, 0.418], ["Si", 0.5, 0.3333, 0.418], ["Si", 0.6667, 0.6667, 0.418], ["Si", 0.8333, 0.0, 0.418], ["Si", 0.6667, 0.1667, 0.418], ["Si", 0.8333, 0.5, 0.418], ["Si", 0.0, 0.8333, 0.418], ["Si", 0.0, 0.3333, 0.418], ["C", 1.0, 0.5, 0.4048], ["C", 0.1667, 0.8333, 0.4048], ["C", 0.0, 0.0, 0.4048], ["C", 0.1667, 0.3333, 0.4048], ["C", 0.3333, 0.6667, 0.4048], ["C", 0.3333, 0.1667, 0.4048], ["C", 0.5, 0.5, 0.4048], ["C", 0.6667, 0.8333, 0.4048], ["C", 0.5, 1.0, 0.4048], ["C", 0.6667, 0.3333, 0.4048], ["C", 0.8333, 0.6667, 0.4048], ["C", 0.8333, 0.1667, 0.4048], ["Si", 1.0, 0.5, 0.365], ["Si", 0.1667, 0.8333, 0.365], ["Si", 0.0, 0.0, 0.365], ["Si", 0.1667, 0.3333, 0.365], ["Si", 0.3333, 0.6667, 0.365], ["Si", 0.3333, 0.1667, 0.365], ["Si", 0.5, 0.5, 0.365], ["Si", 0.6667, 0.8333, 0.365], ["Si", 0.5, 1.0, 0.365], ["Si", 0.6667, 0.3333, 0.365], ["Si", 0.8333, 0.6667, 0.365], ["Si", 0.8333, 0.1667, 0.365], ["C", 0.1667, 0.6667, 0.3517], ["C", 0.3333, 0.0, 0.3517], ["C", 0.1667, 0.1667, 0.3517], ["C", 0.3333, 0.5, 0.3517], ["C", 0.5, 0.8333, 0.3517], ["C", 0.5, 0.3333, 0.3517], ["C", 0.6667, 0.6667, 0.3517], ["C", 0.8333, 0.0, 0.3517], ["C", 0.6667, 0.1667, 0.3517], ["C", 0.8333, 0.5, 0.3517], ["C", 0.0, 0.8333, 0.3517], ["C", 0.0, 0.3333, 0.3517], ["H", 0.1667, 0.6667, 0.3291], ["H", 0.3333, 0.0, 0.3291], ["H", 0.1667, 0.1667, 0.3291], ["H", 0.3333, 0.5, 0.3291], ["H", 0.5, 0.8333, 0.3291], ["H", 0.5, 0.3333, 0.3291], ["H", 0.6667, 0.6667, 0.3291], ["H", 0.8333, 0.0, 0.3291], ["H", 0.6667, 0.1667, 0.3291], ["H", 0.8333, 0.5, 0.3291], ["H", 0.0, 0.8333, 0.3291], ["H", 0.0, 0.3333, 0.3291], ["Si", 0.0001, 0.5009, 0.0013], ["Si", 0.1714, 0.8351, 0.0015], ["Si", 0.0066, 0.0059, 0.9999], ["Si", 0.1676, 0.3316, 0.9999], ["Si", 0.3347, 0.6655, 0.9983], ["Si", 0.3403, 0.1649, 0.0022], ["Si", 0.5001, 0.499, 0.998], ["Si", 0.6691, 0.8351, 0.9977], ["Si", 0.5009, 0.9978, 0.0021], ["Si", 0.672, 0.3377, 0.001], ["Si", 0.8336, 0.6654, 0.0013], ["Si", 0.832, 0.1674, 0.9991], ["C", 0.168, 0.667, 0.0127], ["C", 0.3352, 0.9983, 0.0154], ["C", 0.1726, 0.168, 0.0134], ["C", 0.3331, 0.4981, 0.0125], ["C", 0.5029, 0.8328, 0.0129], ["C", 0.5036, 0.3347, 0.0127], ["C", 0.6678, 0.6678, 0.0122], ["C", 0.837, 0.0011, 0.0121], ["C", 0.6663, 0.1681, 0.0132], ["C", 0.8356, 0.5014, 0.015], ["C", 0.0023, 0.8354, 0.0119], ["C", 0.0016, 0.3342, 0.0126], ["Si", 0.1672, 0.6665, 0.0529], ["Si", 0.3337, 0.9994, 0.0542], ["Si", 0.1678, 0.1673, 0.0533], ["Si", 0.3331, 0.4996, 0.0524], ["Si", 0.5008, 0.8328, 0.0527], ["Si", 0.5007, 0.334, 0.0529], ["Si", 0.6663, 0.667, 0.0524], ["Si", 0.8336, 0.9996, 0.0524], ["Si", 0.6664, 0.1669, 0.0531], ["Si", 0.8333, 0.4999, 0.0539], ["Si", 1.0, 0.8338, 0.0529], ["Si", 0.0005, 0.3336, 0.0527], ["C", 0.1667, 0.5, 0.0662], ["C", 0.3333, 0.8333, 0.0662], ["C", 0.1667, 1.0, 0.0662], ["C", 0.3333, 0.3333, 0.0662], ["C", 0.5, 0.6667, 0.0662], ["C", 0.5, 0.1667, 0.0662], ["C", 0.6667, 0.5, 0.0662], ["C", 0.8333, 0.8333, 0.0662], ["C", 0.6667, 1.0, 0.0662], ["C", 0.8333, 0.3333, 0.0662], ["C", 0.0, 0.6667, 0.0662], ["C", 0.0, 0.1667, 0.0662], ["Si", 0.1667, 0.5, 0.106], ["Si", 0.3333, 0.8333, 0.106], ["Si", 0.1667, 1.0, 0.106], ["Si", 0.3333, 0.3333, 0.106], ["Si", 0.5, 0.6667, 0.106], ["Si", 0.5, 0.1667, 0.106], ["Si", 0.6667, 0.5, 0.106], ["Si", 0.8333, 0.8333, 0.106], ["Si", 0.6667, 1.0, 0.106], ["Si", 0.8333, 0.3333, 0.106], ["Si", 0.0, 0.6667, 0.106], ["Si", 0.0, 0.1667, 0.106], ["C", 0.1667, 0.6667, 0.1193], ["C", 0.3333, 0.0, 0.1193], ["C", 0.1667, 0.1667, 0.1193], ["C", 0.3333, 0.5, 0.1193], ["C", 0.5, 0.8333, 0.1193], ["C", 0.5, 0.3333, 0.1193], ["C", 0.6667, 0.6667, 0.1193], ["C", 0.8333, 0.0, 0.1193], ["C", 0.6667, 0.1667, 0.1193], ["C", 0.8333, 0.5, 0.1193], ["C", 0.0, 0.8333, 0.1193], ["C", 0.0, 0.3333, 0.1193], ["Si", 0.1667, 0.6667, 0.1591], ["Si", 0.3333, 0.0, 0.1591], ["Si", 0.1667, 0.1667, 0.1591], ["Si", 0.3333, 0.5, 0.1591], ["Si", 0.5, 0.8333, 0.1591], ["Si", 0.5, 0.3333, 0.1591], ["Si", 0.6667, 0.6667, 0.1591], ["Si", 0.8333, 0.0, 0.1591], ["Si", 0.6667, 0.1667, 0.1591], ["Si", 0.8333, 0.5, 0.1591], ["Si", 0.0, 0.8333, 0.1591], ["Si", 0.0, 0.3333, 0.1591], ["C", 1.0, 0.5, 0.1722], ["C", 0.1667, 0.8333, 0.1722], ["C", 0.0, 0.0, 0.1722], ["C", 0.1667, 0.3333, 0.1722], ["C", 0.3333, 0.6667, 0.1722], ["C", 0.3333, 0.1667, 0.1722], ["C", 0.5, 0.5, 0.1722], ["C", 0.6667, 0.8333, 0.1722], ["C", 0.5, 1.0, 0.1722], ["C", 0.6667, 0.3333, 0.1722], ["C", 0.8333, 0.6667, 0.1722], ["C", 0.8333, 0.1667, 0.1722], ["Si", 1.0, 0.5, 0.2121], ["Si", 0.1667, 0.8333, 0.2121], ["Si", 0.0, 0.0, 0.2121], ["Si", 0.1667, 0.3333, 0.2121], ["Si", 0.3333, 0.6667, 0.2121], ["Si", 0.3333, 0.1667, 0.2121], ["Si", 0.5, 0.5, 0.2121], ["Si", 0.6667, 0.8333, 0.2121], ["Si", 0.5, 1.0, 0.2121], ["Si", 0.6667, 0.3333, 0.2121], ["Si", 0.8333, 0.6667, 0.2121], ["Si", 0.8333, 0.1667, 0.2121], ["C", 0.1667, 0.6667, 0.2253], ["C", 0.3333, 0.0, 0.2253], ["C", 0.1667, 0.1667, 0.2253], ["C", 0.3333, 0.5, 0.2253], ["C", 0.5, 0.8333, 0.2253], ["C", 0.5, 0.3333, 0.2253], ["C", 0.6667, 0.6667, 0.2253], ["C", 0.8333, 0.0, 0.2253], ["C", 0.6667, 0.1667, 0.2253], ["C", 0.8333, 0.5, 0.2253], ["C", 0.0, 0.8333, 0.2253], ["C", 0.0, 0.3333, 0.2253], ["H", 0.1667, 0.6667, 0.2479], ["H", 0.3333, 0.0, 0.2479], ["H", 0.1667, 0.1667, 0.2479], ["H", 0.3333, 0.5, 0.2479], ["H", 0.5, 0.8333, 0.2479], ["H", 0.5, 0.3333, 0.2479], ["H", 0.6667, 0.6667, 0.2479], ["H", 0.8333, 0.0, 0.2479], ["H", 0.6667, 0.1667, 0.2479], ["H", 0.8333, 0.5, 0.2479], ["H", 0.0, 0.8333, 0.2479], ["H", 0.0, 0.3333, 0.2479], ["O", 0.678, 0.9868, 0.8074], ["Mg", 0.4799, 0.3182, 0.6315], ["O", 0.3669, 0.8914, 0.6604], ["Mg", 0.4894, 0.6536, 0.9461], ["O", 0.8389, 0.9334, 0.6669], ["O", 0.8563, 0.1643, 0.7576], ["O", 0.1238, 0.7319, 0.8287], ["O", 0.5082, 0.101, 0.8022], ["O", 0.0065, 0.3492, 0.6546], ["O", 0.4419, 0.3728, 0.8895], ["O", 0.3281, 0.6528, 0.612], ["O", 0.1325, 0.6473, 0.8785], ["O", 0.7621, 0.829, 0.7819], ["O", 0.3553, 0.1384, 0.9674], ["P", 0.8198, 0.226, 0.7311], ["O", 0.4202, 0.5354, 0.8528], ["O", 0.6209, 0.1276, 0.8601], ["P", 0.2085, 0.1678, 0.7098], ["O", 0.6528, 0.816, 0.6121], ["Mg", 0.4248, 0.2197, 0.9152], ["O", 0.6647, 0.8366, 0.963], ["O", 0.4695, 0.8468, 0.7055], ["O", 0.4402, 0.603, 0.9057], ["O", 0.3652, 0.8147, 0.85], ["O", 0.8747, 0.5898, 0.8514], ["P", 0.3407, 0.9939, 0.9543], ["P", 0.8882, 0.8984, 0.8595], ["O", 0.4527, 0.2491, 0.7688], ["O", 0.9991, 0.8608, 0.8426], ["P", 0.784, 0.5717, 0.7032], ["O", 0.8662, 0.1941, 0.6119], ["O", 0.8173, 0.166, 0.9663], ["Mg", 0.4679, 0.6204, 0.6314], ["O", 0.4999, 0.4984, 0.9645], ["O", 0.9473, 0.3299, 0.7148], ["O", 0.5007, 0.491, 0.6099], ["P", 0.9598, 0.7018, 0.8299], ["O", 0.8266, 0.8205, 0.8856], ["O", 0.6145, 0.2376, 0.9064], ["Mg", 0.5263, 0.9863, 0.8325], ["O", 0.9068, 0.6845, 0.8009], ["O", 0.1415, 0.2159, 0.7321], ["O", 0.6353, 0.0644, 0.6558], ["O", 0.2292, 0.1931, 0.9268], ["O", 0.4838, 0.0854, 0.7133], ["O", 0.3175, 0.1756, 0.6102], ["P", 0.1644, 0.935, 0.7502], ["Mg", 0.5397, 0.2701, 0.7308], ["Mg", 0.9402, 0.1791, 0.8884], ["O", 0.5433, 0.9566, 0.7521], ["O", 0.1347, 0.8336, 0.612], ["Mg", 0.0419, 0.4819, 0.686], ["O", 0.4471, 0.4387, 0.6632], ["O", 0.4567, 0.1538, 0.6545], ["O", 0.782, 0.6074, 0.7336], ["O", 0.9949, 0.4688, 0.6105], ["O", 0.3371, 0.665, 0.965], ["O", 0.2006, 0.5539, 0.8364], ["P", 0.2518, 0.4481, 0.8456], ["O", 0.7202, 0.2762, 0.7446], ["P", 0.6931, 0.1838, 0.8881], ["O", 0.4751, 0.9906, 0.9666], ["P", 0.5461, 0.9936, 0.7216], ["P", 0.0017, 0.3375, 0.6236], ["O", 0.1501, 0.3018, 0.9648], ["P", 0.9995, 0.8361, 0.6229], ["O", 0.9426, 0.0663, 0.8033], ["O", 0.1997, 0.8634, 0.9663], ["O", 0.1957, 0.3253, 0.8263], ["O", 0.9631, 0.8859, 0.7083], ["O", 0.7014, 0.3713, 0.9657], ["O", 0.3813, 0.2909, 0.7099], ["P", 0.2116, 0.6987, 0.8514], ["Mg", 0.6926, 0.9307, 0.6449], ["O", 0.0363, 0.03, 0.9647], ["P", 0.1043, 0.1686, 0.9447], ["Mg", 0.7626, 0.0187, 0.9397], ["P", 0.3893, 0.125, 0.7891], ["O", 0.9959, 0.9704, 0.6116], ["O", 0.7238, 0.0686, 0.9021], ["Mg", 0.0007, 0.1099, 0.7598], ["O", 0.1577, 0.1381, 0.6809], ["O", 0.0939, 0.778, 0.7449], ["Mg", 0.1179, 0.1139, 0.8246], ["O", 0.7169, 0.0834, 0.7126], ["O", 0.8572, 0.3092, 0.8823], ["O", 0.2957, 0.9784, 0.7714], ["O", 0.7726, 0.6814, 0.6817], ["O", 0.9773, 0.1408, 0.9259], ["O", 0.9866, 0.0653, 0.8609], ["O", 0.4802, 0.5625, 0.7118], ["P", 0.7877, 0.9349, 0.8046], ["O", 0.0562, 0.9655, 0.7661], ["O", 0.4778, 0.9988, 0.6136], ["P", 0.8988, 0.8498, 0.6801], ["P", 0.4746, 0.4479, 0.6942], ["O", 0.7696, 0.8611, 0.8358], ["Mg", 0.6644, 0.1124, 0.777], ["P", 0.3966, 0.4816, 0.886], ["O", 0.8631, 0.6974, 0.612], ["P", 0.3889, 0.775, 0.6765], ["O", 0.2162, 0.4015, 0.8783], ["O", 0.8478, 0.519, 0.9227], ["O", 0.6245, 0.4327, 0.6984], ["P", 0.84, 0.5079, 0.9536], ["O", 0.3438, 0.0067, 0.9234], ["O", 0.2324, 0.0431, 0.7251], ["Mg", 0.8879, 0.7491, 0.7619], ["O", 0.1354, 0.3335, 0.6109], ["O", 0.2454, 0.6461, 0.6826], ["O", 0.5034, 0.7548, 0.6618], ["O", 0.2918, 0.1263, 0.8121], ["Mg", 0.9182, 0.5169, 0.8857], ["O", 0.8963, 0.5406, 0.6927], ["O", 0.6538, 0.3356, 0.6122], ["P", 0.4928, 0.0433, 0.6457], ["O", 0.0035, 0.8362, 0.6556], ["O", 0.8408, 0.6442, 0.9663], ["O", 0.9748, 0.5055, 0.9662]]}, "definitions": "The barrier for holes is the channel's valence edge less the insulator's, and that for electrons is the insulator's conduction edge less the channel's. By our own rule, the glass's valence edge passes over one filled level for every 20 anions, which in oxides usually puts it 0.2 to 0.7 eV under the highest, and with nitrogen can put it further. Its conduction edge passes over up to as many empty levels that are spread over fewer than ten atoms.", "run_times": ["r²SCAN and HSE06 on the channel's crystal (8 atoms): 8 s on 16 vCPUs (Intel Xeon).", "melt, quench and vibrations of the glass with PET-MAD, 6 runs (116 atoms): 1,755 to 2,218 s each on 4 vCPUs (AMD EPYC).", "r²SCAN relaxation of the glass in the DFT code, 6 runs (116 atoms): 198 to 965 s each on 16 vCPUs (AMD EPYC, Intel Xeon).", "levels of the glass in the DFT code, once with HSE06 and twice with dielectric-dependent PBE0, 6 runs (116 atoms): 274 to 875 s each on 16 vCPUs (AMD EPYC, Intel Xeon).", "melt and quench of the insulator on the channel with PET-MAD, 10 runs (287 atoms): 833 to 3,033 s each on 16 vCPUs (AMD EPYC, Intel Xeon).", "r²SCAN relaxation of the stack in the DFT code, 10 runs (383 atoms): 229 to 535 s each on 16 vCPUs (AMD EPYC, Intel Xeon)."]}